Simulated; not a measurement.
{"series": "exchange with a surface group, as the crystal changes (reaction: SiCl₄(g) + H* → SiCl₃* + HCl(g); face: (001)-2×1; cover of the other sites: H)", "what_changes": "the crystal", "about": "These values are gathered from the members' own records, and the series may have further members that aren't given here. A pair of members is compared in the methods that have both. The methods disagree on it if two put it in opposite orders, each by more than any stated margin, and it's otherwise too close to tell if one is within that margin. Signs are counted likewise. A percentage is null where the mean size is within the margin. Agreement between methods doesn't show that they're right.", "quantities": [{"quantity": "the reaction energy, in eV", "methods_and_checks": [{"for": ["Ge, at a surface Ge atom"], "about": "Plane-wave PAW DFT on slabs in the DFT code, with no zero-point terms. A learned potential proposed the structures, r²SCAN+rVV10 converged them, and any other method is a single point on those. This sort of step hasn't been checked against measurements. Where 17 of our saddles' energies from the gas were set against experiments, mostly for small molecules on silicon and metals, r²SCAN+rVV10 was off by 0.38 eV on average (70% of their mean size), and too low in 16. On the same structures the error was 0.30 eV (55%) in rev-vdW-DF2, 0.28 eV (51%) in RPBE. RPBE has no dispersion term, so can put a state that dispersion binds, as it does a large adsorbed molecule, far too high. The methods' agreement is therefore also counted without it."}, {"for": ["Si, at a surface Si atom"], "about": "Plane-wave PAW DFT on slabs in the DFT code, with no zero-point terms. A learned potential proposed the structures, r²SCAN+rVV10 converged them, and any other method is a single point on those. This sort of step hasn't been checked against measurements. Where 17 of our saddles' energies from the gas were set against experiments, mostly for small molecules on silicon and metals, r²SCAN+rVV10 was off by 0.38 eV on average (70% of their mean size), and too low in 16. On the same structures the error was 0.30 eV (55%) in rev-vdW-DF2, 0.28 eV (51%) in RPBE. RPBE has no dispersion term, so can put a state that dispersion binds, as it does a large adsorbed molecule, far too high. The methods' agreement is therefore also counted without it. A value “on a cluster” is a hybrid's on the slab, corrected to the named method on a cluster that is cut from it, and so isn't independent of that hybrid's."}], "members": [{"member": "Ge, at a surface Ge atom", "r²SCAN+rVV10": 0.29, "HSE06-D3(BJ)": -0.01, "rev-vdW-DF2": 0.19, "RPBE": 0.69, "ωB97M-V": 0.21}, {"member": "Si, at a surface Si atom", "note": "Its own record lists a doubt.", "r²SCAN+rVV10": 0.47, "CCSD(T) on a cluster": 0.37, "HSE06-D3(BJ)": 0.18, "rev-vdW-DF2": 0.35, "RPBE": 0.82, "ωB97M-V": 0.41}], "agreement": {"margin": 0.03, "all methods but RPBE and CCSD(T) on a cluster": {"on_each_member's_sign": {"agree": 1, "disagree": 0, "too_close_to_tell": 1}, "on_each_pair's_order": {"agree": 1, "disagree": 0}}, "all methods": {"on_each_member's_sign": {"agree": 1, "disagree": 0, "too_close_to_tell": 1}, "on_each_pair's_order": {"agree": 1, "disagree": 0}}, "HSE06-D3(BJ) against r²SCAN+rVV10": {"on_each_member's_sign": {"agree": 1, "disagree": 0, "too_close_to_tell": 1}, "on_each_pair's_order": {"agree": 1, "disagree": 0}, "mean_difference": -0.295, "mean_absolute_difference_as_percent_of_the_mean_size": 77.6, "mean_absolute_difference_in_changes_between_members_as_percent_of_their_mean_size": 5.6}, "rev-vdW-DF2 against r²SCAN+rVV10": {"on_each_member's_sign": {"agree": 2, "disagree": 0}, "on_each_pair's_order": {"agree": 1, "disagree": 0}, "mean_difference": -0.11, "mean_absolute_difference_as_percent_of_the_mean_size": 28.9, "mean_absolute_difference_in_changes_between_members_as_percent_of_their_mean_size": 11.1}, "ωB97M-V against r²SCAN+rVV10": {"on_each_member's_sign": {"agree": 2, "disagree": 0}, "on_each_pair's_order": {"agree": 1, "disagree": 0}, "mean_difference": -0.07, "mean_absolute_difference_as_percent_of_the_mean_size": 18.4, "mean_absolute_difference_in_changes_between_members_as_percent_of_their_mean_size": 11.1}, "RPBE against r²SCAN+rVV10": {"on_each_member's_sign": {"agree": 2, "disagree": 0}, "on_each_pair's_order": {"agree": 1, "disagree": 0}, "mean_difference": 0.375, "mean_absolute_difference_as_percent_of_the_mean_size": 98.7, "mean_absolute_difference_in_changes_between_members_as_percent_of_their_mean_size": 27.8}}}]}